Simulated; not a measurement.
{"formula": "Rb2Cu3MgF12", "space_group": "R-3m", "property": "band gap", "method": {"name": "HSE06, without phonons or spin–orbit coupling", "program": "dft", "known_error": "In our tests HSE06 left no gap in two magnets that are measured to have one of about 1 eV or more."}, "notes": ["The calculation keeps the crystal's symmetry, so it could miss a gap that needs orbitals or charges to order, or atoms to pair.", "The remaining notes are on the crystal's structure and ground state.", "Without a U, r²SCAN can turn an insulating oxide or halide with moments into a metal.", "r²SCAN can give a metal moments that are too large, or that the real one lacks, and can choose the wrong order."], "caution": "The crystal's structure or ground state is in some doubt; see the notes after the results.", "structure": {"cell": {"a": 7.206, "c": 17.245}, "sites": [["Rb", "6c", 0, 0, 0.3721], ["Cu", "9d", 0.5, 0, 0.5], ["Mg", "3a", 0, 0, 0], ["F", "18h", 0.1297, 0.8703, 0.1885], ["F", "18h", 0.1336, 0.8664, 0.9391]], "relaxed_in": "r²SCAN", "starting_structure": "a calculated one from the Alexandria database"}, "values": {"band_gap_eV": 0.0}, "ground_state": {"method": "r²SCAN", "program": "dft", "energy_above_hull_meV_per_atom": 0, "band_gap_eV": 0.0, "magnetic_order": "ferrimagnetic", "kind_of_order_is_decided_in_this_method": false}, "notes_on_the_results": {"notes": ["It isn't counted as a half-metal in HSE06: the majority spin has a gap of 2.40 eV, but the Fermi level lies at or beyond its upper edge.", "The remaining notes are on the crystal's structure and ground state.", "The magnetic order is undecided, since the lowest states are too close to rank with confidence.", "In its magnetic order, a distortion strains the crystal by up to 1.0% and shifts atoms by up to 0.02 Å, which is averaged out in the structure that is given.", "The ground state's Fermi level lies about 0.4 eV above a gap of about 0.7 eV, with 1 electron between them for every 18 atoms."]}, "run_times": {"this_property": ["HSE06 single point with band energies, 2 runs (18 atoms, 4×4×4 k-mesh, bands at 2 k-points, spin-polarised): 2.0 to 2.3 min each on 16 vCPUs (Intel Xeon).", "PBEsol+U single point, 2 runs (18 atoms, 2×2×2 k-mesh, spin-polarised): 12 to 15 s each on 4 vCPUs (Intel Xeon).", "PBEsol+U search for the lowest filling of the orbitals (18 atoms, 2×2×2 k-mesh, spin-polarised, light settings): 97 s on 4 vCPUs (Intel Xeon).", "Together these used 77 vCPU-minutes."]}}